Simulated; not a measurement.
{"formula": "Pd9Ga2Te", "space_group": "P4/mmm", "property": "relaxed structure and formation energy", "method": {"name": "r²SCAN", "program": "dft", "known_error": "On alloys and other crystals with few anions or none in our tests, it missed measured formation enthalpies by 0.05 eV per atom and volumes by 1.5% on average. Its competing phases and elements may have used any of our builds. Put on one zero, their energies agreed within 0.13 meV per atom in nine of ten, but about one magnetic run in fifty ended in another state."}, "notes": ["A learned potential took the relaxation's first steps, and DFT finished it. No distortion of lower symmetry was looked for, except any that an order of spins or orbitals brings, so the crystal may be unstable against one.", "The values with spin–orbit coupling rest on a further run, with no atom moved. All the others leave it out.", "The hull is built from a list of measured and predicted phases of these elements, in the same method. Most of those were relaxed by a learned potential and then loosely by DFT, which in a few left the potential's cell as it was.", "In our tests the cohesive energies of 22 transition metals missed by 0.4 eV per atom on average, and a compound carries its elements' errors in proportion.", "The states at the Fermi level are averaged over about 0.1 eV.", "A label such as Pd1 counts that element's sites, in the structure's order.", "Our list of phases has no other structure of this formula, so none was compared."], "values": {"formation_energy_eV_per_atom": -0.372, "energy_above_hull_meV_per_atom": 59, "cohesive_energy_eV_per_atom": 4.11, "band_gap_eV": 0.0, "states_at_fermi_level_per_eV_per_atom": 0.66, "unenhanced_sommerfeld_coefficient_mJ_per_K2_per_mol_of_atoms": 1.56, "density_g_per_cm3": 11.08, "volume_Å3_per_atom": 15.3, "magnetic_order": "none", "formation_energy_with_spin_orbit_eV_per_atom": -0.368, "band_gap_with_spin_orbit_eV": 0.0, "states_at_fermi_level_with_spin_orbit_per_eV_per_atom": 0.65, "dimensions_of_bonding": 3, "is_polar": false, "nearest_neighbours_Å": {"Pd–Ga": 2.7, "Pd–Pd": 2.73, "Pd–Te": 2.8}, "neighbours": {"Pd1": "4 Te at 2.80 Å and 8 Pd at 2.86 Å", "Pd2": "4 Ga at 2.70 Å and 8 Pd (4 at 2.75 and 4 at 2.80 Å) [cuboctahedron]", "Pd3": "8 Pd (4 at 2.73 and 4 at 2.75 Å) and 4 Ga at 2.80 Å [cuboctahedron]", "Pd4": "8 Pd (2 at 2.73, 4 at 2.80 and 2 at 2.86 Å), 2 Ga at 2.78 Å and 2 Te at 2.86 Å", "Ga": "12 Pd (4 at 2.70, 4 at 2.78 and 4 at 2.80 Å) [cuboctahedron]", "Te": "12 Pd (4 at 2.80 and 8 at 2.86 Å) [TePd₁₂ cuboctahedron]"}, "shortest_distances_of_other_pairs_Å": {"Ga–Ga": 3.67}, "lowest_mixture_of_other_formulas": [{"formula": "Pd13Ga5", "space_group": "C2/m", "share_of_atoms": 0.6, "formation_energy_eV_per_atom": -0.558, "structure_is_from": "the Materials Project"}, {"formula": "Pd5Te", "space_group": "C2/m", "share_of_atoms": 0.329, "formation_energy_eV_per_atom": -0.208, "structure_is_by_analogy": true}, {"formula": "Pd3Te2", "space_group": "R32", "share_of_atoms": 0.071, "formation_energy_eV_per_atom": -0.398, "structure_is_from": "OQMD"}], "energy_above_that_mixture_meV_per_atom": 59}, "structure": {"cell": {"a": 3.958, "c": 11.721}, "sites": [["Pd", "1a", 0, 0, 0], ["Pd", "2e", 0, 0.5, 0.5], ["Pd", "2g", 0, 0, 0.3372], ["Pd", "4i", 0, 0.5, 0.1764], ["Ga", "2h", 0.5, 0.5, 0.3433], ["Te", "1c", 0.5, 0.5, 0]], "relaxed_in": "r²SCAN", "before_relaxation": {"source": "a calculated one from the Alexandria database", "space_group": "P4/mmm", "cell": {"a": 4.002, "c": 11.788}, "sites": [["Pd", "1a", 0, 0, 0], ["Pd", "2e", 0, 0.5, 0.5], ["Pd", "2g", 0, 0, 0.3368], ["Pd", "4i", 0, 0.5, 0.1758], ["Ga", "2h", 0.5, 0.5, 0.343], ["Te", "1c", 0.5, 0.5, 0]]}}, "notes_on_the_results": {"notes": ["Through its 4 Te, Pd1 shares edges with 12 Pd, and corners with 20 Pd (Pd–Te–Pd 119 to 180°). Through its 2 Te, Pd4 shares edges with 3 Pd, and corners with 16 Pd (Pd–Te–Pd 59 to 180°). That count leaves out Ga.", "The formation energy is relative to fcc Pd (ferromagnetic in r²SCAN, unlike the real metal; the moments lower that metal by about 10 meV per Pd atom), α-Ga and trigonal Te.", "No lower state came from starting with parallel spins."]}, "run_times": {"relaxation_and_ground_state": ["The learned potential PET-MAD, first guess at the structure, which DFT may not use (12 atoms): 11 s on 4 vCPUs (AMD EPYC).", "r²SCAN single point, 5 runs (12 atoms): from 11 s (243 k-points, light settings) to 21 s (486 k-points) on 4 vCPUs (AMD EPYC), summing to 83 s.", "r²SCAN relaxation (12 atoms, 196 k-points, 5 steps): 16 s on 16 vCPUs (Intel Xeon).", "r²SCAN single point with band energies (12 atoms, 256 k-points, bands at 126 k-points): 13 s on 16 vCPUs (AMD EPYC).", "r²SCAN single point with density of states (12 atoms, 128 k-points, 1,024-point k-mesh for the density of states): 10 s on 16 vCPUs (AMD EPYC).", "r²SCAN+SOC single point with density of states (12 atoms, 128 k-points, 1,024-point k-mesh for the density of states): 25 s on 16 vCPUs (AMD EPYC).", "Together these used 23 vCPU-minutes."]}}